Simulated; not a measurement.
{"formula": "Y3PdCu3", "space_group": "Imm2", "property": "orbital make-up of the electronic states", "method": {"name": "r²SCAN, with Löwdin's projections of the states", "program": "our DFT code", "known_error": "In our tests on 61 crystals, our DFT code and VASP agreed within 0.05 eV on a centre and 1 point on a share nine times in ten, but another choice of orbitals often changes a share by 10 to 60% of itself, and typically moves a centre by 0.1 eV, or by 0.3 for an early metal's d and 0.7 for a metal's p."}, "notes": ["Our DFT code projects the states on free atoms' orbitals, made orthogonal by Löwdin's method, and our own script averages over energy, so counts and shares are approximate.", "A shell's centre is the mean energy of the middle 80% of its filled states, over all its element's atoms, and its marks are the means around their 10% and 90% points. Its count includes its share of the bonds, so a formally empty shell has one too.", "Energies are from the Fermi level, and states are counted down to −12 eV, or −17 for Y 4d. A shell may have gaps between its marks, so its centre is a mean and needn't be a level. Weight in a distant band can pull a mark far out, and the centre too.", "Densities of states are of both spins, and are converged to about 5%, except beside narrow peaks and in dips. Those at the Fermi level are averaged over about 0.1 eV, so beside a steep edge they take in its tail.", "The rest of the states lies in shells that aren't named, such as most elements' outer s, or in no orbital, as between the atoms. Most metals' empty p shells aren't projected on, so their neighbours' counts and shares take in part of that weight.", "The d shell of Y is wide enough to take in part of the neighbours' states, so its weight in the filled states and at the Fermi level can be too high."], "structure": {"cell": {"a": 3.735, "b": 4.241, "c": 18.327}, "sites": [["Y", "2a", 0, 0, 0], ["Y", "2a", 0, 0, 0.3675], ["Y", "2b", 0, 0.5, 0.1825], ["Pd", "2b", 0, 0.5, 0.6176], ["Cu", "2a", 0, 0, 0.5367], ["Cu", "2a", 0, 0, 0.8224], ["Cu", "2b", 0, 0.5, 0.7526]], "relaxed_in": "r²SCAN", "starting_structure": "a calculated one from the Alexandria database"}, "values": {"filled_shells": {"Y 4d": {"electrons_per_atom": 2.1, "centre_eV": -2.08, "lower_mark_eV": -4.5, "upper_mark_eV": -0.2}, "Pd 4d": {"electrons_per_atom": 9.3, "centre_eV": -3.57, "lower_mark_eV": -4.6, "upper_mark_eV": -2.3}, "Cu 3d": {"electrons_per_atom": 9.7, "centre_eV": -3.24, "lower_mark_eV": -4.0, "upper_mark_eV": -2.5}}, "states_at_the_fermi_level_per_eV_per_atom": 0.71, "mean_states_per_eV_per_atom_in_ranges_from_the_fermi_level": {"−1.5 to 0 eV": 0.51, "−0.3 to 0 eV": 0.64, "0 to 0.3 eV": 0.75, "0 to 1.5 eV": 0.86}, "shares_at_the_fermi_level_percent": {"Y 4d": 66, "Cu 3d": 5, "Pd 4d": 2, "the rest": 27}, "states_at_the_fermi_level_per_eV_per_atom_of_its_element": {"Y 4d": 1.09, "Pd 4d": 0.11, "Cu 3d": 0.077}}, "ground_state": {"method": "r²SCAN", "program": "our DFT code", "energy_above_hull_meV_per_atom": 58, "magnetic_order": "none"}, "notes_on_the_results": {"notes": ["Within 1.5 eV of the Fermi level the density of states, per eV and atom and averaged over about 0.1 eV, is highest (0.96) at +0.70 eV. Within 1.5 eV of the Fermi level it is lowest (0.34) at the lower end of that range."]}, "run_times": {"this_property": ["Our DFT code, r²SCAN single point with density of states (7 atoms, 10×10×10 k-mesh, 18×18×18 k-mesh for the density of states): 2.2 min on 16 vCPUs (Intel Xeon)."]}}